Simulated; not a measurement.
{"formula": "CsIO3", "space_group": "R3m", "property": "the gap in a hybrid whose exact exchange follows the crystal's screening at every distance", "method": {"name": "a range-separated dielectric-dependent hybrid, starting from the crystal as relaxed in r²SCAN", "program": "dft", "run_in": "DD-RSH-CAM with spin–orbit coupling", "in_general": "DD-RSH-CAM (Chen et al., 2018, Phys. Rev. Materials 2, 073803) has full exact exchange at short range, and at long range a share 1/ε∞, by r²SCAN. Elements beyond Ni bring spin–orbit coupling, except beside some lanthanides. Zero-point motion is omitted. On 37 semiconductors without O or Cu, at measured cells, its mean error was 0.16 eV, and plain HSE06's 0.22. Many oxides' gaps are 0.5 to 1 eV too wide. The DFT code gives the permittivity, the screening and the levels. Our own scripts fit the range, and find the band edges, taking levels between the k-mesh's points from a like hybrid of shorter range."}, "notes": ["The DFT code calculated the crystal as relaxed in r²SCAN, with no atom moved, and made its orbitals self-consistent in the dielectric-dependent hybrid DD-RSH-CAM. Here its share of exact exchange falls from 100% at short range to 31.4% at long range, and the rest is PBE's. The share is half way down when two electrons are 0.36 Å apart."], "values": {"band_gap_by_DD-RSH-CAM_in_eV": 5.72, "excess_of_the_least_direct_gap_over_the_band_gap_by_DD-RSH-CAM_in_eV": 0, "electronic_permittivity_by_r²SCAN": 3.19, "inverse_range_of_the_screening_in_Å⁻¹": 1.31}, "structure": {"cell": {"a": 6.632, "c": 8.122}, "sites": [["Cs", "3a", 0, 0, 0], ["I", "3a", 0, 0, 0.4823], ["O", "9b", 0.1399, 0.8601, 0.3787]], "relaxed_in": "r²SCAN", "starting_structure": "a calculated one from the Open Quantum Materials Database"}, "notes_on_the_results": {"notes": ["The share at long range is the inverse of the electronic permittivity, which by perturbation theory in r²SCAN is 3.19, the mean of the principal values 2.92, 3.32 and 3.32.", "The inverse range, μ = 1.31 Å⁻¹, is fitted to the screening, as calculated at 436 wavevectors in the random-phase approximation on r²SCAN's bands.", "Band gap in DD-RSH-CAM, with spin–orbit coupling: 5.72 eV, direct, at a point near k = (0.01, 0.95, 0.5). Without the coupling the band gap is 5.91 eV. Here k is in the reciprocal axes of the conventional cell."]}, "run_times": {"this_calculation": ["r²SCAN DFPT permittivity and Born charges with their ground state (5 atoms, 108 k-points, further k-points of its own for the field's response): 15 s on 4 vCPUs (AMD EPYC).", "RPA@r²SCAN dielectric matrix at one q-point with its ground state (5 atoms, 4 k-points, 926 empty bands, 150 eV screening cutoff): 5 s on 16 vCPUs (AMD EPYC).", "DD-RSH-CAM single point (5 atoms, 54 k-points): 14 s on 16 vCPUs (AMD EPYC).", "DD-RSH-CAM's screened stand-in single point with band energies (5 atoms, 54 k-points, bands at 1 k-point): 40 s on 16 vCPUs (AMD EPYC).", "DD-RSH-CAM+SOC single point (5 atoms, 54 k-points): 33 s on 16 vCPUs (AMD EPYC).", "DD-RSH-CAM's screened stand-in+SOC single point with band energies (5 atoms, 54 k-points, bands at 1 k-point): 1.8 min on 16 vCPUs (AMD EPYC).", "Together these used 55 vCPU-minutes."]}}